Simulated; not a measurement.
{"material": "amorphous Zr₆₂Ni₃₈", "nominal_atomic_percent": {"Ni": 38.0, "Zr": 62.0}, "how_its_cells_were_made": "The learned potential PET-MAD-S 1.6 cooled 6 melts of about 100 atoms (starting temperature 1900 to 2300 K) at 15 to 18 K/ps, with its pressure corrected to DFT's, to 45% of their starting temperature, and then to 300 K in a few ps. VASP, in r²SCAN at one k-point, without spin, then relaxed each glass's atoms and volume at 0 K. So fast a quench leaves more disorder than a real glass has, and the composition may really crystallise or unmix.", "cells": 6, "density": {"method": "The volume that VASP's r²SCAN gave after the learned potential's quench.", "known_error": "Against 31 measured amorphous metals it was 3% high on average, and its root-mean-square error in a change was 9%.", "g_per_cm3": 7.2}, "resistivity": {"method": "Calculated by the Kubo–Greenwood formula, in r²SCAN without spin, by our plane-wave PAW DFT code, at 500 eV on a shifted 3×3×3 mesh. The formula's delta function is broadened to a half-width of 0.1 eV at 1/e of its height. The cells' conductivities are averaged over the axes and then over the cells. The structure is VASP's relaxed one, with no thermal motion, so the temperature enters only by the Fermi function. Spin–orbit coupling, localisation beyond the cell, and a real sample's impurities, voids and surfaces are left out.", "known_error": "It narrowly missed our bar on 93 measured amorphous metals with under 40% of Mn, Fe and Co. It was about 10% low on average, and the root-mean-square error of the logarithm was 26% (32% among films), against 53% for one constant. By a split made afterwards, the 71 that are based on transition metals give 21% against 28%, with 83% of clearly different pairs in the right order, where our bar is 85%. All ten that measure over 300 µΩ cm came out at 0.4 to 0.7 of that. Only one of the 93 held nitrogen, and none was a boride or phosphide of an early transition metal.", "numerical_tests": "In tests on other cells, a 4×4×4 mesh moved seven resistivities by −2 to +7%. In PBEsol, 200 atoms moved three glasses' by about 1%, and raised a better conductor's by 19%. Our own sum on VASP's matrix elements agreed within 3% in three cells, in r²SCAN and PBEsol.", "cautions": ["Some of these results are doubtful; see the notes after them."], "at_300_k_microohm_cm": 170.0, "its_standard_error_over_the_cells": 4.0, "by_cell_microohm_cm": {"1": 166.0, "2": 170.0, "3": 165.0, "4": 170.0, "5": 191.0, "6": 162.0}, "at_other_broadenings_microohm_cm": {"0.05 eV": 175.0, "0.2 eV": 164.0, "0.4 eV": 158.0}, "notes_on_the_results": {"cautions": ["In cell 5, the program found no broadening at which the conductivity is level at 300 K.", "Among the checked alloys that were calculated at 100 to 200 µΩ cm, one constant did as well as this method (22%), so a small difference from another such alloy may not be real."]}}, "thermal_conductivity": {"method": "The electrons' part is from the same Kubo–Greenwood sums, in r²SCAN without spin, by our plane-wave PAW DFT code. The vibrations' part is by the harmonic theory of Allen and Feldman, in r²SCAN without spin, by our plane-wave PAW DFT code. That relaxed the atoms of cells 1 and 2 again, and found the force constants by perturbation theory, at 500 eV and Γ with the levels smeared by 0.2 eV. They were interpolated to 4×4×4 wavevectors, and the theory's delta function was given a standard deviation of 0.48 meV. The structure is frozen at every temperature. Anharmonicity and the long free paths of sound waves are left out.", "known_error": "It failed our check on 17 totals from laboratories, with a root-mean-square error of the logarithm of 44%, against 42% for a guess from one resistivity for all. Without one paper's three Fe–Sn films, whose values are indirect, those are 27 and 39%. By a split made afterwards, the seven non-magnetic ones, all bulk glasses of Zr or Pd, give 9 and 15%, but are too few to judge by. The electrons' part has the resistivity's error. In five non-magnetic glasses the vibrations' part was 0.4 to 0.8 of what the measured total leaves after the Wiedemann–Franz law. Only room temperature was compared.", "total_at_300_k_w_per_m_k": 4.95, "electrons_part_at_300_k_w_per_m_k": 4.35, "their_lorenz_number_v2_per_k2": 2.47e-08, "vibrations_part_at_300_k_w_per_m_k": 0.6, "total_by_temperature_w_per_m_k": {"100 K": 1.92, "150 K": 2.71, "200 K": 3.47, "250 K": 4.21, "300 K": 4.95, "400 K": 6.44, "500 K": 7.93, "600 K": 9.43}}, "thermopower": {"method": "The same Kubo–Greenwood sums, in r²SCAN without spin, by our plane-wave PAW DFT code.", "known_error": "It isn't converged in the mesh or the broadening, and halving or doubling that flipped its sign in about a third of 270 alloys. In three papers' nine glasses, eight of them based on Ca or Ga, its sign was right, and its root-mean-square error was 4 µV/K, against 6 for guessing zero. It didn't follow their changes with composition.", "at_300_k_microvolt_per_k": 1.7, "its_standard_error_over_the_cells": 0.9, "at_other_broadenings_microvolt_per_k": {"0.05 eV": -0.2, "0.2 eV": 1.0}}, "density_of_states": {"method": "Our sums over the same levels, in r²SCAN without spin, by our plane-wave PAW DFT code, each broadened by exp(−x²/s²) with s = 0.15 eV, and counting both spins.", "known_error": "It wasn't checked against measurements. A measured Sommerfeld coefficient is larger than the bare one, by the electrons' coupling to vibrations and spins.", "at_the_fermi_level_per_ev_and_atom": 0.93, "bare_sommerfeld_coefficient_mj_per_k2_and_mole_of_atoms": 2.2, "by_depth_below_the_fermi_level_per_ev_and_atom": {"0.5 eV": 1.04, "1 eV": 0.98, "1.5 eV": 1.22, "2 eV": 1.95, "2.5 eV": 2.35, "3 eV": 1.92, "3.5 eV": 1.35, "4 eV": 0.51, "4.5 eV": 0.29, "5 eV": 0.19, "5.5 eV": 0.13, "6 eV": 0.1, "6.5 eV": 0.06, "7 eV": 0.02, "7.5 eV": 0.0, "8 eV": 0.0}}, "thermodynamics": {"method": "Our harmonic sums over the modes of cells 1 and 2, in r²SCAN without spin, by our plane-wave PAW DFT code, at constant volume and with no part for electrons or spins.", "known_error": "They weren't checked against measurements. They leave out anharmonicity, expansion, the glass transition and the configurational entropy.", "heat_capacity_j_per_g_k": {"100 K": 0.222, "150 K": 0.267, "200 K": 0.287, "250 K": 0.297, "300 K": 0.303, "400 K": 0.308, "500 K": 0.311, "600 K": 0.313}, "vibrational_entropy_at_300_k_j_per_k_and_mole_of_atoms": 37.2, "zero_point_energy_mev_per_atom": 26.7}, "run_times": ["r²SCAN ground state and Kubo–Greenwood sums in our DFT code, 6 runs (100 atoms): 358 to 417 s each on 16 vCPUs (AMD EPYC).", "r²SCAN relaxation, perturbation theory and Allen–Feldman sums in our DFT code, 2 runs (100 atoms): 3,656 to 3,853 s each on 16 vCPUs (AMD EPYC)."]}